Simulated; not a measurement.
{"property": "migration barrier of a dopant or an impurity", "host": "Mo", "host_structure": "bcc", "guest": "H", "defect": "interstitial H", "definition": "The highest point of the lowest path that was found on which the guest can travel without end in at least one direction, counted from the defect's lowest form (a form is a relaxed local minimum). As for diffusion in equilibrium, the path needn't pass through that form, though a guest that starts there has to get out of it first. The guest may take a host atom's site while that atom stays beside it (within 3.3 Å for the lowest form, unless the path has a lower one, and about 4.7 Å on the way). It leaves out the energy to form the defect, and any trapping at others.", "method": "Plane-wave PAW DFT in our DFT code, on the host's r²SCAN lattice, with the supercell fixed and all atoms free. Forms were relaxed from many starts and joined by climbing-image elastic bands, in r²SCAN at 420 eV, in 128 sites with 2×2×2 k-points. In all it took 16 relaxations and 13 bands in r²SCAN. r²SCAN's barrier is from single points on the deciding structures, at 520 eV with 4×4×4 k-points. It has no spin polarisation. There is no zero-point, thermal, spin–orbit or added dispersion term.", "known_errors": "r²SCAN missed 13 measured barriers of H, C, N and O in elemental metals by 0.18 eV on average (at worst 0.60 too high). No compound was checked. The search can miss a lower form or path. A second one, with other random starts and twice the effort, moved 3 of 97 barriers by over 0.1 eV. VASP, on the same structures, came within 0.02 eV of 18 r²SCAN barriers of closed-shell defects in hosts with a gap, on average, and 0.11 at worst.", "migration_barrier_eV": {"r2SCAN": 0.18}, "r2SCAN_barrier_is_for_travel": "in all three dimensions", "directions": {"about": "These are r²SCAN's as relaxed, and those by extent count from form A. Directions and planes are in the conventional cell, and stand for their equivalents, which together may span more dimensions than one path does. All but the lowest had a lighter search, and so are upper bounds.", "r2SCAN_barriers_by_extent_of_travel_eV": {"in all three dimensions": 0.17}}, "path": {"about": "Structures and energies here are r²SCAN's as relaxed, before the final single points, and energies count from form A. A letter stands for all of a form's copies by symmetry, and a hop may be taken either way. Up to five of the lowest forms are listed, with those on the path. Other atoms than those named may lie well off their sites.", "forms": {"A": {"r2SCAN_energy_eV": 0.0, "is": "H between the sites. Nearest to the guest are 4 Mo at 1.83 to 1.84 Å."}}, "hops": [{"hop": 1, "between": ["A", "A"], "largest_moves": "H by 1.1 Å", "r2SCAN_energies_along_it_eV": [0.0, 0.08, 0.17, 0.08, 0.0], "is_the_highest": true}], "a_sequence_of_hops_that_repeats": [1], "at_the_highest_saddle": "Nearest to the guest are 3 Mo at 1.77 to 1.82 Å."}, "r2SCAN_as_relaxed_by_sites_in_the_supercell_eV": {"128": 0.17}, "structures": {"about": "The cells are the host's r²SCAN ones. The atoms are those within 4.5 Å of the guest, in Å from it, as r²SCAN relaxed them. The saddle needn't lie beside the lowest form.", "space_group": "Im-3m (229)", "conventional_cell_ang": [[3.151, 0.0, 0.0], [0.0, 3.151, 0.0], [0.0, 0.0, 3.151]], "supercell_ang": [[0.0, 12.605, 0.0], [12.605, 0.0, 0.0], [0.0, 0.0, -12.605]], "lowest_form": ["H 0.00 0.00 0.00", "Mo 0.00 -1.64 -0.82", "Mo 0.00 1.64 -0.82", "Mo 1.64 0.00 0.83", "Mo -1.64 0.00 0.83", "Mo 1.59 0.00 -2.37", "Mo -1.59 0.00 -2.37", "Mo 0.00 1.59 2.38", "Mo 0.00 -1.59 2.38", "Mo 1.58 3.15 0.79", "Mo -1.58 3.15 0.79", "Mo 3.16 1.58 -0.79", "Mo 3.16 -1.58 -0.79", "Mo -3.16 1.58 -0.79", "Mo -3.16 -1.58 -0.79", "Mo 1.58 -3.16 0.79", "Mo -1.58 -3.16 0.79", "Mo 0.00 1.58 -3.94", "Mo 0.00 -1.58 -3.94", "Mo 1.58 3.16 -2.37", "Mo -1.58 3.16 -2.37", "Mo -1.58 0.00 3.95", "Mo 1.58 0.00 3.95", "Mo 3.16 1.58 2.37", "Mo 3.16 -1.58 2.37", "Mo -3.16 1.58 2.37", "Mo 1.58 -3.16 -2.37", "Mo -1.58 -3.16 -2.37", "Mo -3.16 -1.58 2.37"], "highest_saddle": ["H 0.00 0.00 0.00", "Mo -0.38 -1.69 -0.38", "Mo -0.38 1.69 -0.38", "Mo 1.29 0.00 1.29", "Mo -1.92 0.00 1.23", "Mo 1.23 0.00 -1.92", "Mo -1.94 0.00 -1.94", "Mo -0.35 1.58 2.80", "Mo -0.35 -1.58 2.80", "Mo 2.80 1.58 -0.35", "Mo 2.80 -1.58 -0.35", "Mo 1.24 3.16 1.24", "Mo 1.24 -3.16 1.24", "Mo -3.51 1.58 -0.36", "Mo -0.35 1.58 -3.51", "Mo -3.51 -1.58 -0.36", "Mo -0.35 -1.58 -3.51", "Mo -1.93 3.16 1.23", "Mo 1.23 3.16 -1.93", "Mo -1.93 -3.16 1.23", "Mo 1.23 -3.16 -1.93", "Mo -1.93 3.17 -1.94", "Mo -1.93 -3.17 -1.93", "Mo 2.81 1.58 2.81", "Mo 2.81 -1.58 2.81"]}, "warnings_in_any_run_including_those_set_aside": {"cutoff_below_recommended": "The cutoff of 420 eV is below the recommended 500 eV."}, "run_times": ["a stretch of the search, which is many r²SCAN relaxations and elastic bands, in our DFT code, 2 runs (129 atoms): 3,670 to 6,135 s each on 32 vCPUs (AMD EPYC).", "r²SCAN single point, at the higher cutoff and on the finer mesh, in our DFT code, 2 runs (129 atoms): 303 to 329 s each on 16 vCPUs (AMD EPYC).", "r²SCAN single point, at the higher cutoff and on the finer mesh, in our DFT code, 2 runs (129 atoms): 391 to 493 s each on 32 vCPUs (AMD EPYC)."]}